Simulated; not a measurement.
{"formula": "BaYBSe4", "space_group": "P2_1/m", "property": "relaxed structure and formation energy", "method": {"name": "r²SCAN+rVV10", "program": "dft", "known_error": "On compounds with a large volume per atom in our tests, it missed measured formation enthalpies by 0.06 eV per atom and volumes by 1.7% on average. Its competing phases and elements may have used any of our builds. Put on one zero, their energies agreed within 0.13 meV per atom in nine of ten, but about one magnetic run in fifty ended in another state."}, "notes": ["A learned potential took the relaxation's first steps, and DFT finished it. No distortion of lower symmetry was looked for, except any that an order of spins or orbitals brings, so the crystal may be unstable against one.", "The hull is built from a list of measured and predicted phases of these elements, in the same method. Most of those were relaxed by a learned potential and then loosely by DFT, which in a few left the potential's cell as it was.", "In our tests the cohesive energies of 22 transition metals missed by 0.4 eV per atom on average, and a compound carries its elements' errors in proportion.", "A label such as Se1 counts that element's sites, in the structure's order.", "Our list of phases has no other structure of this formula, so none was compared.", "The gap in r²SCAN+rVV10 is typically 20 to 30% too narrow, by our tests."], "values": {"formation_energy_eV_per_atom": -1.557, "energy_above_hull_meV_per_atom": 39, "cohesive_energy_eV_per_atom": 4.94, "band_gap_eV": 1.7, "gap_is_direct": false, "least_direct_gap_eV": 1.98, "density_g_per_cm3": 5.26, "volume_Å3_per_atom": 24.95, "magnetic_order": "none", "dimensions_of_bonding": 3, "is_polar": false, "nearest_neighbours_Å": {"B–Se": 2.06, "Y–Se": 2.83, "Ba–Se": 3.2}, "neighbours": {"Ba": "8 Se at 3.20 to 3.45 Å [1 more Se at 4.11 Å]", "Y": "8 Se (6 at 2.83 to 2.94 and 2 at 3.50 Å) [1 more Se at 3.86 Å]", "B": "4 Se (2 at 2.06, 1 at 2.07 and 1 at 2.10 Å)", "Se1": "1 B at 2.10 Å, 1 Y at 2.87 Å and 3 Ba (1 at 3.28 and 2 at 3.45 Å)", "Se2": "1 B at 2.07 Å, 3 Y (1 at 2.83 and 2 at 3.50 Å) and 1 Ba at 3.20 Å", "Se3": "1 B at 2.06 Å, 2 Y at 2.93 and 2.94 Å and 2 Ba at 3.30 and 3.36 Å"}, "shortest_distances_of_other_pairs_Å": {"Y–B": 3.36, "Ba–B": 3.76}, "lowest_mixture_of_other_formulas": [{"formula": "BaB2Se4", "space_group": "Cc", "share_of_atoms": 0.5, "formation_energy_eV_per_atom": -0.868, "structure_is_by_analogy": true}, {"formula": "BaY2Se4", "space_group": "Pnma", "share_of_atoms": 0.5, "formation_energy_eV_per_atom": -2.323, "structure_is_from": "the Materials Project"}], "energy_above_that_mixture_meV_per_atom": 39}, "structure": {"cell": {"a": 6.417, "b": 6.679, "c": 8.591, "beta": 108.42}, "sites": [["Ba", "2e", 0.2257, 0.25, 0.4299], ["Y", "2e", 0.2665, 0.25, 0.9454], ["B", "2e", 0.7088, 0.25, 0.8159], ["Se", "2e", 0.8938, 0.25, 0.6529], ["Se", "2e", 0.8988, 0.25, 0.061], ["Se", "4f", 0.4964, 0.5043, 0.2262]], "relaxed_in": "r²SCAN+rVV10", "before_relaxation": {"source": "a calculated one from the Alexandria database", "space_group": "P2_1/m", "cell": {"a": 6.521, "b": 6.745, "c": 8.677, "beta": 107.88}, "sites": [["Ba", "2e", 0.2242, 0.25, 0.4293], ["Y", "2e", 0.2665, 0.25, 0.9461], ["B", "2e", 0.712, 0.25, 0.8178], ["Se", "2e", 0.8983, 0.25, 0.657], ["Se", "2e", 0.8985, 0.25, 0.0602], ["Se", "4f", 0.4919, 0.5063, 0.2244]]}}, "notes_on_the_results": {"notes": ["Through its 8 Se, Ba shares faces with 2 Y, edges with 4 Ba, 2 Y and 3 B, and corners with 2 Ba, 4 Y and 2 B. Through its 8 Se, Y shares faces with 2 Ba, edges with 2 Ba, 4 Y and 4 B, and corners with 4 Ba and 2 Y. Through its 4 Se, B shares edges with 3 Ba and 4 Y, and corners with 2 Ba.", "The formation energy is relative to bcc Ba, hcp Y (ferromagnetic in r²SCAN+rVV10, unlike the real metal; the moments lower that metal by about 40 meV per Y atom), α-rhombohedral B and trigonal Se.", "No moments survive from a start with parallel spins.", "The band gap is indirect, from Γ to the zone-boundary point k = (0.5, 0, 0). The least direct gap lies at a point near k = (0.36, 0, −0.05). Here k is in the reciprocal axes of the conventional cell."]}, "run_times": {"relaxation_and_ground_state": ["The learned potential PET-MAD, first guess at the structure, which DFT may not use (14 atoms): 13 s on 4 vCPUs (AMD EPYC).", "r²SCAN+rVV10 single point (14 atoms, 24 k-points, spin-polarised): 18 s on 4 vCPUs (AMD EPYC).", "r²SCAN+rVV10 single point (14 atoms, 120 k-points): 12 s on 16 vCPUs (AMD EPYC).", "r²SCAN+rVV10 relaxation (14 atoms, 24 k-points, 6 steps): 11 s on 16 vCPUs (AMD EPYC).", "r²SCAN+rVV10 single point with band energies, 2 runs (14 atoms, 24 k-points): 9 s (bands at 32 k-points) and 12 s (bands at 87 k-points) on 16 vCPUs (AMD EPYC).", "r²SCAN+rVV10 single point with band energies (14 atoms, 24 k-points, bands at 11 k-points): 11 s on 4 vCPUs (AMD EPYC).", "Together these used 15 vCPU-minutes."]}}